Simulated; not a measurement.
{"series": "Adatoms on Cu(111) with In in a quarter of its top layer", "what_changes": "the adatom", "about": "These values are gathered from the members' own records, and the series may have further members that aren't given here. A pair of members is compared in the methods that have both. The methods disagree on it if two put it in opposite orders, each by more than any stated margin, and it's otherwise too close to tell if one is within that margin. Signs are counted likewise. A percentage is null where the mean size is within the margin. Agreement between methods doesn't show that they're right.", "quantities": [{"quantity": "barrier for hopping, in the easiest direction, in eV", "methods_and_checks": ["Plane-wave PAW in the DFT code. Sites and paths were searched on a learned potential that was corrected to each member's first method, and were converged in every semilocal one, while any hybrid's values are single points. A barrier for hopping is the highest saddle on the lowest route that was found from the adatom's lowest site to a copy of it, less that site's energy. On flat faces, mostly of metals, r²SCAN+rVV10's barriers have a median error of 26% against 87 measurements, which misses our mark of 20%. No strained, capped, alloyed or partly covered metal was among them."], "members": [{"member": "Co", "note": "Its own record lists a doubt.", "r²SCAN+rVV10": 0.551, "PBEsol": 0.576, "RPBE": 0.491}, {"member": "Cu", "r²SCAN+rVV10": 0.49, "PBEsol": 0.494, "RPBE": 0.398}, {"member": "Mo", "note": "Its own record lists a doubt.", "r²SCAN+rVV10": 0.457, "PBEsol": 0.571, "RPBE": 0.424}, {"member": "Ru", "note": "Its own record lists a doubt.", "r²SCAN+rVV10": 0.683, "PBEsol": 0.702, "RPBE": 0.593}, {"member": "W", "note": "Its own record lists a doubt, and the adatom is only metastable on the surface. A rearranged structure has an adsorption energy of -4.06 eV in r²SCAN+rVV10.", "r²SCAN+rVV10": 0.628, "PBEsol": 0.763, "RPBE": 0.594}], "agreement": {"margin": 0.02, "all methods": {"on_each_member's_sign": {"agree": 5, "disagree": 0}, "on_each_pair's_order": {"agree": 7, "disagree": 2, "too_close_to_tell": 1}}, "PBEsol against r²SCAN+rVV10": {"on_each_member's_sign": {"agree": 5, "disagree": 0}, "on_each_pair's_order": {"agree": 7, "disagree": 2, "too_close_to_tell": 1}, "mean_difference": 0.0594, "mean_absolute_difference_as_percent_of_the_mean_size": 10.6, "mean_absolute_difference_in_changes_between_members_as_percent_of_their_mean_size": 60.5}, "RPBE against r²SCAN+rVV10": {"on_each_member's_sign": {"agree": 5, "disagree": 0}, "on_each_pair's_order": {"agree": 8, "disagree": 1, "too_close_to_tell": 1}, "mean_difference": -0.0618, "mean_absolute_difference_as_percent_of_the_mean_size": 11.0, "mean_absolute_difference_in_changes_between_members_as_percent_of_their_mean_size": 29.5}}}, {"quantity": "barrier for exchange with a surface atom, in eV", "methods_and_checks": ["Plane-wave PAW in the DFT code. Sites and paths were searched on a learned potential that was corrected to each member's first method, and were converged in every semilocal one, while any hybrid's values are single points. In an exchange the adatom takes a surface atom's place, and that atom becomes the adatom. On flat faces, mostly of metals, r²SCAN+rVV10's barriers have a median error of 26% against 87 measurements, which misses our mark of 20%. No strained, capped, alloyed or partly covered metal was among them."], "members": [{"member": "Co", "note": "Its own record lists a doubt.", "r²SCAN+rVV10": 0.946, "PBEsol": 0.86, "RPBE": 0.691}, {"member": "Cu", "r²SCAN+rVV10": 0.859, "PBEsol": 0.869, "RPBE": 0.7}, {"member": "Mo", "note": "Its own record lists a doubt.", "r²SCAN+rVV10": 1.052, "PBEsol": 0.923, "RPBE": 0.721}, {"member": "Ru", "note": "Its own record lists a doubt.", "r²SCAN+rVV10": 0.936, "PBEsol": 0.963, "RPBE": 0.795}, {"member": "W", "note": "Its own record lists a doubt, and the adatom is only metastable on the surface. A rearranged structure has an adsorption energy of -4.06 eV in r²SCAN+rVV10.", "r²SCAN+rVV10": 0.815, "PBEsol": 0.847, "RPBE": 0.651}], "agreement": {"margin": 0.02, "all methods": {"on_each_member's_sign": {"agree": 5, "disagree": 0}, "on_each_pair's_order": {"agree": 6, "disagree": 1, "too_close_to_tell": 3}}, "PBEsol against r²SCAN+rVV10": {"on_each_member's_sign": {"agree": 5, "disagree": 0}, "on_each_pair's_order": {"agree": 6, "disagree": 1, "too_close_to_tell": 3}, "mean_difference": -0.0292, "mean_absolute_difference_as_percent_of_the_mean_size": 6.2, "mean_absolute_difference_in_changes_between_members_as_percent_of_their_mean_size": 77.5}, "RPBE against r²SCAN+rVV10": {"on_each_member's_sign": {"agree": 5, "disagree": 0}, "on_each_pair's_order": {"agree": 7, "disagree": 1, "too_close_to_tell": 2}, "mean_difference": -0.21, "mean_absolute_difference_as_percent_of_the_mean_size": 22.8, "mean_absolute_difference_in_changes_between_members_as_percent_of_their_mean_size": 84.8}}}, {"quantity": "adsorption energy, in eV", "methods_and_checks": ["Plane-wave PAW in the DFT code. Sites and paths were searched on a learned potential that was corrected to each member's first method, and were converged in every semilocal one, while any hybrid's values are single points. An adsorption energy is from the clean slab and the free atom, and is negative where the atom binds. Against 26 measured adsorption energies of metal atoms, nearly all on metals, r²SCAN+rVV10's median error is 26% (0.53 eV; always guessing the measured median gives 15%), and it binds too strongly in 21. That misses our mark of 10%."], "members": [{"member": "Co", "note": "Its own record lists a doubt.", "r²SCAN+rVV10": -3.417, "PBEsol": -3.748, "RPBE": -2.651}, {"member": "Cu", "r²SCAN+rVV10": -3.348, "PBEsol": -3.287, "RPBE": -2.43}, {"member": "Mo", "note": "Its own record lists a doubt.", "r²SCAN+rVV10": -2.852, "PBEsol": -3.428, "RPBE": -2.384}, {"member": "Ru", "note": "Its own record lists a doubt.", "r²SCAN+rVV10": -4.163, "PBEsol": -4.936, "RPBE": -3.566}, {"member": "W", "note": "Its own record lists a doubt, and the adatom is only metastable on the surface. A rearranged structure has an adsorption energy of -4.06 eV in r²SCAN+rVV10.", "r²SCAN+rVV10": -3.752, "PBEsol": -4.487, "RPBE": -3.253}], "agreement": {"margin": 0.02, "all methods": {"on_each_member's_sign": {"agree": 5, "disagree": 0}, "on_each_pair's_order": {"agree": 9, "disagree": 1}}, "PBEsol against r²SCAN+rVV10": {"on_each_member's_sign": {"agree": 5, "disagree": 0}, "on_each_pair's_order": {"agree": 9, "disagree": 1}, "mean_difference": -0.471, "mean_absolute_difference_as_percent_of_the_mean_size": 14.1, "mean_absolute_difference_in_changes_between_members_as_percent_of_their_mean_size": 68.5}, "RPBE against r²SCAN+rVV10": {"on_each_member's_sign": {"agree": 5, "disagree": 0}, "on_each_pair's_order": {"agree": 10, "disagree": 0}, "mean_difference": 0.65, "mean_absolute_difference_as_percent_of_the_mean_size": 18.5, "mean_absolute_difference_in_changes_between_members_as_percent_of_their_mean_size": 38.6}}}]}